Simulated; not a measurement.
{"formula": "Ge(TeO3)2", "space_group": "P2_1/c", "property": "band gap", "method": {"name": "HSE06, without phonons or spin–orbit coupling, but for the values that name the coupling", "program": "dft"}, "notes": ["HSE06's band edges were sought on its k-mesh, at points where the ground state's bands lie at or near their edges, and where its own levels pointed to a narrower gap. So a place that symmetry doesn't fix is usually taken from those bands, and is only rough.", "The change that spin–orbit coupling makes to the gap is from HSE06 made self-consistent with it.", "Coordinates of k are in the reciprocal axes of the conventional cell."], "values": {"band_gap_eV": 5.38, "gap_type": "indirect", "valence_top_at": "near k = (0, 0.33, 0)", "conduction_bottom_at": "near k = (0.21, 0.03, −0.04)", "least_direct_gap_eV": 5.45, "least_direct_gap_at": "near k = (0.14, 0.29, −0.07)", "band_gap_with_spin_orbit_eV": 5.3, "least_direct_gap_with_spin_orbit_eV": 5.38}, "structure": {"cell": {"a": 5.248, "b": 7.131, "c": 8.951, "beta": 124.49}, "sites": [["Ge", "2a", 0, 0, 0], ["Te", "4e", 0.3001, 0.1566, 0.7804], ["O", "4e", 0.1867, 0.0877, 0.2384], ["O", "4e", 0.274, 0.7076, 0.588], ["O", "4e", 0.2884, 0.1475, 0.9888]], "relaxed_in": "r²SCAN", "starting_structure": "a measured one from the Crystallography Open Database"}, "ground_state": {"method": "r²SCAN", "program": "dft", "energy_above_hull_meV_per_atom": 0, "band_gap_eV": 4.48, "band_gap_with_spin_orbit_eV": 4.39, "magnetic_order": "none"}, "notes_on_the_results": {"on_the_method": {"known_error": "In our tests on crystals other than halides to which it gave 4 to 6 eV, HSE06 missed 14 measured band gaps by 0.4 eV on average, nearly always too narrow, and 28 edges of absorption by as much, either way."}}, "run_times": {"this_property": ["HSE06 single point with band energies, 2 runs (18 atoms): 47 s (16 k-points, bands at 3 k-points) and 51 s (24 k-points, bands at 4 k-points) on 16 vCPUs (AMD EPYC).", "HSE06+SOC single point with band energies (18 atoms, 16 k-points, bands at 3 k-points): 2.3 min on 32 vCPUs (AMD EPYC).", "Together these used 1.7 vCPU-hours."]}}